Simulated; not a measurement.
{"formula": "BaSr3O4", "space_group": "Cmmm", "property": "point defect", "of": {"defect": "interstitial H"}, "method": {"name": "r²SCAN supercell at one k-point, searched from several starting structures in PBEsol, relaxed in VASP, given its energies by single points in our DFT code, corrected for its size, and set against HSE06's band edges", "program": "VASP 6.6.1 for the supercells' structures, with our DFT code for their energies, our DFT code for the band edges and the permittivity, and pydefect 0.10.1 for the correction", "known_error": "Hydrogen's levels were 0.07 eV from measured ones on average in eight semiconductors, though in wide gaps it came out deep where a shallow state is also seen; formation energies were 0.5 eV off for Schottky and Frenkel pairs, nearly all in halides, and a like calculation of neutral oxygen vacancies was 0.8 eV off. All those tests but the oxygen vacancies' had VASP's energies for the supercells, and not our DFT code's. The cells weren't relaxed again in our DFT code, which would usually change the energies only slightly."}, "notes": ["Charges from +1 to −1 were calculated, in a supercell of 48 atoms whose images lie 9.8 Å apart. There, at one mean-value k-point, away from Γ, VASP relaxed twelve defect structures with PBEsol, and then, with r²SCAN, the best at each charge that the defect held. A relaxation stops, often at its first step in the second functional, once it is predicted to gain under 4 meV more in the first or 8 meV in the second, and that gain is counted. One that runs out of steps may have up to 50 meV left. The size correction (after Kumagai and Oba) uses a static permittivity of 23 to 25 by axis.", "Only its likeliest places were calculated, so a lower one may have been missed. Only the nearest neighbours are listed, so longer bonds may be left out. HSE06 often makes so wide a gap too narrow, by a few tenths of an eV or, in the widest, by over 2 eV, so levels may lie further from one edge or both than is given, and one just inside the true gap may be missed. The edges' error also passes into the formation energies of charged states, and of those with a shallow or localised carrier.", "The remaining notes are on the crystal's structure and ground state.", "The gap in r²SCAN is typically 20 to 30% too narrow, by our tests."], "caution": "Some of these results are doubtful; see the notes after them.", "values": {"host_band_gap_eV": 4.17, "stable_charges": [1, -1], "transition_levels": [{"charges": "+1/-1", "above_valence_band_eV": 3.1, "below_conduction_band_eV": 1.07}], "formation_energy_with_fermi_level_at_valence_band_top_eV": {"+1": -1.4, "-1": 4.81}, "formation_energy_with_fermi_level_in_mid_gap_eV": 0.69, "growth_for_these_energies": {"favours_the_defect": "most", "chemical_potentials_from_elements_at_0_K_eV": {"H": -0.71}, "in_equilibrium_with": ["H₂ gas at 1000 K and 1 bar"]}}, "structure": {"cell": {"a": 7.45, "b": 10.521, "c": 3.715}, "sites": [["Ba", "2a", 0, 0, 0], ["Sr", "2b", 0.5, 0, 0], ["Sr", "4f", 0.25, 0.25, 0.5], ["O", "4h", 0.261, 0, 0.5], ["O", "4i", 0, 0.255, 0]], "relaxed_in": "r²SCAN", "starting_structure": "a calculated one from the Alexandria database"}, "ground_state": {"method": "r²SCAN", "program": "our DFT code", "energy_above_hull_meV_per_atom": 26, "magnetic_order": "none"}, "notes_on_the_results": {"notes": ["Aligned by the mean electrostatic potential, HSE06's valence-band top lies 0.75 eV below r²SCAN's, and its conduction-band bottom 0.30 eV above r²SCAN's, whose gap is 3.12 eV with the supercell's settings. Unless it is said below, a deep level stays put while those edges move, so its depth changes by that edge's shift.", "The formation energies and levels are from single points in our DFT code with r²SCAN, at the same k-point, on the structures that VASP relaxed: the perfect cell's and the defect's at charges of +1, 0 and −1, and also as the trapped electron distorts it. The elements' energies are our DFT code's too, as the chemical potentials are. The structures, the spins and the orbitals that decide which states count are VASP's. So are r²SCAN's own gap and band edges above.", "The level (+1/−1) takes more than one electron at once (negative U), and there the charge 0 lies 0.87 eV higher with its electron self-trapped (and its self-interaction taken out).", "At a charge of +1, it has 1 O at 0.97 Å. At a charge of −1, it has 2 Sr at 2.18 Å, 2 Ba at 2.30 Å and 4 O at 2.52 to 2.63 Å.", "These further numbers aren't settled. The distortion that traps the electron costs 2.55 eV, so that its light would peak at 1.42 eV.", "With the Fermi level at the valence-band top, the formation energy is 2.57 eV at a charge of 0. By these runs that charge is never stable.", "H₂ is taken as no richer than at 1000 K and 1 bar, and all else is at 0 K. Steam and hydrogen's other gaseous compounds are counted only as solids at 0 K, so in a crystal that hydrogen reduces easily the true formation energy is higher. With the Fermi level less than 1.40 eV above the valence-band top its energy is below zero, so it would form until it had pushed the Fermi level back.", "The remaining notes are on the crystal's structure and ground state.", "Learned potentials relaxed some other structures of this formula and put them higher, and DFT didn't calculate them, so one may still be lower."]}, "run_times": {"this_property": ["Our DFT code, r²SCAN single point (8 atoms, 54 k-points): 6 s on 4 vCPUs (AMD EPYC).", "Our DFT code, HSE06 single point with band energies (8 atoms, 45 k-points, bands at 3 k-points): 23 s on 16 vCPUs (AMD EPYC).", "Our DFT code, r²SCAN single point with band energies (8 atoms, 128 k-points, bands at 4 k-points): 5 s on 4 vCPUs (AMD EPYC).", "Our DFT code, r²SCAN DFPT Γ-point phonons, permittivity and Born charges with their ground state (8 atoms, 54 k-points, further k-points of its own for the field's response): 15 s on 16 vCPUs (AMD EPYC).", "pydefect, finite-size charge corrections, 16 runs: 2 to 4 s each on 4 vCPUs (AMD EPYC), summing to 37 s.", "Our DFT code, r²SCAN single point, 5 runs (1 k-point): from 13 s (48 atoms) to 39 s (49 atoms, spin-polarised) on 4 vCPUs (Intel Xeon), summing to 97 s.", "Our DFT code, r²SCAN single point with band energies (8 atoms, 128 k-points, bands at 16 k-points): 23 s on 4 vCPUs (Intel Xeon).", "Its runs, timed or not, include those on the perfect crystal, and any on an element, but not those behind its hull of competing phases."]}}